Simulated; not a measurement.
{"formula": "TiSn9O20", "space_group": "C2/m", "property": "point defect", "of": {"defect": "Sn on Ti's site"}, "method": {"name": "HSE06 supercell at one k-point, with the atoms held where r²SCAN left them after a search in PBEsol, and corrected for its size", "program": "VASP 6.6.1, with our DFT code for the band gap and the permittivities, and pydefect 0.10.1 for the correction", "known_error": "This sort of defect wasn't checked systematically, but donors' levels deeper than 0.1 eV were 0.3 eV from measured ones on average, and anion vacancies' 0.5 eV."}, "notes": ["Charges from +2 to −2 were calculated, in a supercell of 90 atoms whose images lie 10.0 Å apart. There, at one mean-value k-point, away from Γ, VASP relaxed 16 defect structures with PBEsol, and then, with r²SCAN, the best at each charge that the defect held. A relaxation stops, often at its first step in the second functional, once it is predicted to gain under 4 meV more in the first or 8 meV in the second, and that gain is counted. One that runs out of steps may have up to 50 meV left. The size correction (after Kumagai and Oba) uses a static permittivity of 12.7 to 17.0 by axis.", "But for a few atoms, the crystal's cell is nearly 5 copies of a smaller one. The smaller cell's bands and phonon branches are folded into this one's zone, so a gap may be direct, or a state or mode lie at Γ, only by that folding.", "An electron that might trap itself beside it wasn't sought. Only the nearest neighbours are listed, so longer bonds may be left out.", "In such a compound of Ti, HSE06's gap may be too wide as well as too narrow, and the levels' depths err with it.", "The remaining notes are on the crystal's structure and ground state.", "The gap in r²SCAN is typically 20 to 30% too narrow, by our tests."], "caution": "Some of these results are doubtful; see the notes after them.", "values": {"host_band_gap_eV": 3.27, "stable_charges": [0], "further_charges_may_be_stable": true, "transition_levels": []}, "structure": {"cell": {"a": 14.379, "b": 6.705, "c": 7.425, "beta": 92.48}, "sites": [["Ti", "2a", 0, 0, 0], ["Sn", "2c", 0, 0, 0.5], ["Sn", "4i", 0.1976, 0, 0.1988], ["Sn", "4i", 0.1994, 0, 0.7015], ["Sn", "4i", 0.3992, 0, 0.4013], ["Sn", "4i", 0.4012, 0, 0.9022], ["O", "4g", 0, 0.2987, 0], ["O", "4i", 0.0565, 0, 0.2469], ["O", "4i", 0.1329, 0, 0.9428], ["O", "4i", 0.2599, 0, 0.4554], ["O", "4i", 0.338, 0, 0.1451], ["O", "4i", 0.4618, 0, 0.6567], ["O", "8j", 0.1009, 0.1946, 0.5952], ["O", "8j", 0.1999, 0.3056, 0.1976]], "relaxed_in": "r²SCAN", "starting_structure": "a calculated one from the Materials Project"}, "ground_state": {"method": "r²SCAN", "program": "our DFT code", "energy_above_hull_meV_per_atom": 11, "magnetic_order": "none"}, "notes_on_the_results": {"notes": ["VASP then ran HSE06 on two of the defect's structures and on the perfect cell, with the atoms held. Those are the states that were stable in r²SCAN or might become so, and the hybrid hasn't tested any other charge. The valence-band top is the perfect cell's highest level, moved by r²SCAN's step from its k-point to the true top, and the gap of 3.3 eV is HSE06's by our DFT code. These values leave out spin–orbit coupling, which hardly changes the ground state's gap.", "The study in r²SCAN has these doubts. A hole traps itself beside it by 0.16 eV, and in the perfect crystal by 0.32 eV, so the defect hardly binds it, and the energy and levels at a charge of +1 aren't counted. The hybrid ran only on its structures, so a level beside a charge of +1 isn't settled here either.", "The defect is neutral at every Fermi level, with no level found in the gap. No positive state was found to be stable in the gap (though the crossing (+1/0) lies only 0.16 eV inside the valence band). No negative state was found to be stable in the gap.", "Counting from the valence-band top, the study from r²SCAN's energies, in the same gap, has (+1/0) at 0.16 eV. That study's energy at a charge of +1 isn't plain r²SCAN's, whose self-interaction tends to spread a carrier. The trapped hole's energy is taken from its orbital, as calculated in the same structure without that carrier. Not all of that study's levels are settled.", "At a charge of 0, it has 6 O at 2.07 Å, where Ti had 6 O at 1.97 to 2.00 Å."]}, "run_times": {"this_property": ["Our DFT code, r²SCAN single point (30 atoms, 36 k-points): 18 s on 4 vCPUs (Intel Xeon).", "Our DFT code, HSE06 single point (30 atoms, 36 k-points): 89 s on 16 vCPUs (AMD EPYC).", "Our DFT code, r²SCAN single point with band energies (30 atoms, 50 k-points, bands at 4 k-points): 29 s on 4 vCPUs (Intel Xeon Platinum 8488C).", "Our DFT code, r²SCAN DFPT Γ-point phonons, permittivity and Born charges with their ground state (30 atoms, 48 k-points, further k-points of its own for the field's response): 3.4 min on 16 vCPUs (AMD EPYC).", "pydefect, finite-size charge corrections, 18 runs: 2 to 6 s each on 4 vCPUs, summing to 46 s.", "Its runs, timed or not, include those on the perfect crystal, and the semilocal search for the defect's structures."]}}